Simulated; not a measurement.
{"material": "WSeS on PtSe₂", "family": "stacked monolayers of transition-metal dichalcogenides", "design": {"first": "PtSe2", "second": "WSeS"}, "what": "The band offsets of one monolayer on another. The barrier for an electron is the second sheet's conduction edge less the first's, and for a hole the first's valence edge less the second's. Where a sheet's two faces are of different elements, the one named last faces the other sheet. A polar sheet's free structure may be given either way up. No sheet's stability was tested. Structures are Cartesian, in Å.", "method": "Each free sheet is relaxed in r²SCAN+rVV10 within its structure type, after a rough relaxation in PBEsol. Its band edges against the vacuum are HSE06's, with r²SCAN's shift by spin–orbit coupling. A slightly strained common cell, relaxed in r²SCAN+rVV10, adds the dipole that joining makes. It stands for a twisted or incommensurate stack, on which the spacing and binding depend. The sheets' mixing of states and screening of each other are left out, as are excitons, and an alloy is one ordered cell. All is in VASP, without spin polarisation.", "check_against_measurements": {"summary": "Five measured barriers for electrons, all between dichalcogenides of Mo, W or Pt, were missed by 0.07 eV on average, and the difference between two that share a sheet by 0.13 eV, against 0.29 for predicting no change. Three are differences of excitons' energies that neglect their binding, so are probably too small (Baranowski 2017, Catanzaro 2023, Zhao 2024), one is converted from a valence offset (Li 2021, with Goryca 2019's gaps), and the only one from tunnelling spectra was missed by 0.26 eV (Zhang 2025). No polar sheet, no sheet of Zr, Hf or Pd, and no gap or binding energy was checked.", "properties": {"barrier for electrons": {"bar": "missed, with only five measured junctions and four independent changes, where it asks for six of each (their error in a change was 0.13 eV, against 0.29 for predicting none)", "least_change_taken_as_resolved": "0.3 eV"}}, "failed": {"barrier for holes": "an error in a change of 1.12 eV, against a bar of 0.35 and 1.07 for predicting no change, mostly through three doubtful measurements among nine"}}, "caution": "Some of these results are doubtful; see the notes after them.", "first": {"name": "PtSe2", "formula": "PtSe2", "structure_type": "octahedra, like CdI₂", "edges_against_the_facing_vacuum_eV": {"r2SCAN": {"valence": -5.928, "conduction": -4.34}, "HSE06": {"valence": -6.099, "conduction": -4.167}, "HSE06_with_spin_orbit_shift": {"valence": -5.895, "conduction": -4.154}}, "edges_in_this_cell's_zone": ["Γ", "0.49 Å⁻¹ from Γ"], "gap_eV": 1.741, "least_direct_gap_eV": 2.075, "vacuum_rise_from_far_to_facing_side_eV": 0.0, "before_relaxing": {"symbols": ["Se", "Pt", "Se"], "cell": [[3.6608, 0.0, 0.0], [-1.8304, 3.170346, 0.0], [0.0, 0.0, 16.888908]], "positions": [[-0.0, 2.113564, 7.0], [0.0, 0.0, 8.444454], [1.8304, 1.056782, 9.888908]]}, "relaxed": {"symbols": ["Se", "Pt", "Se"], "cell": [[3.688999, 0.0, 0.0], [-1.844499, 3.194767, 0.0], [0.0, 0.0, 16.65252]], "positions": [[-0.0, 2.129845, 7.0], [-0.0, 0.0, 8.32626], [1.844499, 1.064922, 9.65252]]}}, "second": {"name": "WSeS", "formula": "WSeS", "structure_type": "trigonal prisms, like MoS₂", "edges_against_the_facing_vacuum_eV": {"r2SCAN": {"valence": -5.966, "conduction": -4.127}, "HSE06": {"valence": -6.168, "conduction": -3.981}, "HSE06_with_spin_orbit_shift": {"valence": -5.938, "conduction": -4.034}}, "edges_in_this_cell's_zone": ["K", "K"], "gap_eV": 1.904, "least_direct_gap_eV": 1.904, "vacuum_rise_from_far_to_facing_side_eV": 0.709, "before_relaxing": {"symbols": ["S", "W", "Se"], "cell": [[3.1702, 0.0, 0.0], [-1.5851, 2.745474, 0.0], [0.0, 0.0, 17.387262]], "positions": [[0.0, 1.830316, 7.0], [0.0, 0.0, 8.583144], [0.0, 1.830316, 10.387262]]}, "relaxed": {"symbols": ["S", "W", "Se"], "cell": [[3.237731, 0.0, 0.0], [-1.618866, 2.803957, 0.0], [0.0, 0.0, 17.230382]], "positions": [[-0.0, 1.869305, 7.0], [-0.0, 0.0, 8.529773], [-0.0, 1.869305, 10.230382]]}}, "alignment": "type I, with both carriers lowest in PtSe₂", "barriers_from_first_into_second_eV": {"electron": 0.111, "hole": 0.052}, "stack": {"principal_strains": [[0.0067, 0.0067], [-0.0066, -0.0066]], "spacing_A": 3.398, "rigid_binding_meV_per_A2": 16.03, "rise_of_second_sheet_by_the_dipole_eV": -0.009, "before_relaxing": {"symbols": ["Se", "Pt", "Se", "Se", "Pt", "Se", "Se", "Pt", "Se", "S", "W", "Se", "S", "W", "Se", "S", "W", "Se", "S", "W", "Se"], "cell": [[6.432641, 0.0, 0.0], [-3.216321, 5.570831, 0.0], [0.0, 0.0, 23.221902]], "positions": [[2.144214, 3.713887, 7.0], [0.0, 3.713887, 8.32626], [1.072107, 1.856944, 9.65252], [2.144214, 0.0, 7.0], [0.0, 0.0, 8.32626], [-2.144214, 3.713888, 9.65252], [-1.072107, 1.856944, 7.0], [3.216321, 1.856944, 8.32626], [4.288427, 1e-06, 9.65252], [0.31, 2.026943, 12.99152], [-1.29816, 2.955415, 14.521293], [0.31, 2.026943, 16.221902], [3.526321, 2.026943, 12.99152], [1.91816, 2.955415, 14.521293], [3.526321, 2.026943, 16.221902], [-1.29816, 4.812358, 12.99152], [0.31, 0.17, 14.521293], [-1.29816, 4.812358, 16.221902], [1.918161, 4.812358, 12.99152], [3.526321, 0.17, 14.521293], [1.918161, 4.812358, 16.221902]]}, "relaxed": {"symbols": ["Se", "Pt", "Se", "Se", "Pt", "Se", "Se", "Pt", "Se", "S", "W", "Se", "S", "W", "Se", "S", "W", "Se", "S", "W", "Se"], "cell": [[6.432641, 0.0, 0.0], [-3.216321, 5.570831, 0.0], [0.0, 0.0, 23.273119]], "positions": [[2.143059, 3.715669, 7.000141], [3.1e-05, 3.714145, 8.315332], [1.080262, 1.856047, 9.623757], [2.143117, -0.00198, 7.000543], [9.8e-05, -0.000606, 8.316381], [-2.146783, 3.709306, 9.629958], [-1.069263, 1.856711, 7.0], [3.216778, 1.856761, 8.308492], [4.283796, 0.005032, 9.628113], [0.304752, 2.028876, 13.031657], [-1.300665, 2.956807, 14.56398], [0.309229, 2.027167, 16.273119], [3.525742, 2.025719, 13.020288], [1.917827, 2.954356, 14.563905], [3.525919, 2.02677, 16.271954], [-1.295247, 4.815732, 13.023821], [0.310216, 0.170112, 14.564189], [-1.298033, 4.812877, 16.272324], [1.921528, 4.808967, 13.02681], [3.527296, 0.170012, 14.563214], [1.918268, 4.812046, 16.272559]]}}, "notes_on_the_results": {"warnings": ["One barrier is too near zero for this method to settle the type of alignment."]}, "run_times": ["r²SCAN+rVV10 relaxation of a free sheet in VASP, on 9×9 k-points (3 atoms): 258 s on 16 vCPUs (Intel Xeon).", "r²SCAN and HSE06 bands of a free sheet in VASP, on 12×12 k-points (3 atoms): 101 s on 16 vCPUs (AMD EPYC).", "r²SCAN bands of a free sheet with spin–orbit coupling in VASP, on 24×24 k-points (3 atoms): 111 s on 16 vCPUs (AMD EPYC).", "r²SCAN+rVV10 relaxation of a free sheet in VASP, on 10×10 k-points (3 atoms): 328 s on 16 vCPUs (Intel Xeon).", "r²SCAN and HSE06 bands of a free sheet in VASP, on 18×18 k-points (3 atoms): 591 s on 16 vCPUs (AMD EPYC).", "r²SCAN bands of a free sheet with spin–orbit coupling in VASP, on 36×36 k-points (3 atoms): 524 s on 16 vCPUs (AMD EPYC).", "r²SCAN+rVV10 search for the stack's spacing in VASP, on 4×4 k-points (21 atoms): 1,363 s on 16 vCPUs (Intel Xeon).", "r²SCAN+rVV10 relaxation of the stack in VASP, on 4×4 k-points (21 atoms): 359 s on 16 vCPUs (AMD EPYC).", "r²SCAN+rVV10 energy and dipole of the stack in VASP, on 4×4 k-points (21 atoms): 218 s on 16 vCPUs (Intel Xeon).", "r²SCAN+rVV10 energy and dipole of the stack's lower sheet in VASP, on 4×4 k-points (9 atoms): 83 s on 16 vCPUs (AMD EPYC).", "r²SCAN+rVV10 energy and dipole of the stack's upper sheet in VASP, on 4×4 k-points (12 atoms): 165 s on 16 vCPUs (AMD EPYC)."]}